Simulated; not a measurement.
{"formula": "Ti4Ir2Pt3", "space_group": "C2/m", "property": "relaxed structure and formation energy", "method": {"name": "r²SCAN", "program": "dft", "known_error": "On alloys and other crystals with few anions or none in our tests, it missed measured formation enthalpies by 0.05 eV per atom and volumes by 1.5% on average. Its competing phases and elements may have used any of our builds. Put on one zero, their energies agreed within 0.13 meV per atom in nine of ten, but about one magnetic run in fifty ended in another state."}, "notes": ["A learned potential took the relaxation's first steps, and DFT finished it. No distortion of lower symmetry was looked for, except any that an order of spins or orbitals brings, so the crystal may be unstable against one.", "The values with spin–orbit coupling rest on a further run, with no atom moved and the spins started along c. All the others leave it out.", "The hull is built from a list of measured and predicted phases of these elements, in the same method. Most of those were relaxed by a learned potential and then loosely by DFT, which in a few left the potential's cell as it was.", "In our tests the cohesive energies of 22 transition metals missed by 0.4 eV per atom on average, and a compound carries its elements' errors in proportion.", "The states at the Fermi level are averaged over about 0.1 eV.", "A label such as Ti1 counts that element's sites, in the structure's order.", "The formation energy is relative to ω-Ti (lower in r²SCAN than its usual form), fcc Ir and fcc Pt.", "Our list of phases has no other structure of this formula, so none was compared.", "r²SCAN can give a metal moments that are too large, or that the real one lacks, and can choose the wrong order."], "caution": "Some of these results are doubtful; see the notes after them.", "values": {"formation_energy_eV_per_atom": -0.919, "energy_above_hull_meV_per_atom": 72, "cohesive_energy_eV_per_atom": 6.48, "band_gap_eV": 0.0, "states_at_fermi_level_per_eV_per_atom": 0.62, "unenhanced_sommerfeld_coefficient_mJ_per_K2_per_mol_of_atoms": 1.47, "density_g_per_cm3": 14.15, "volume_Å3_per_atom": 15.14, "magnetic_order": "ferromagnetic", "kind_of_order_is_decided_in_this_method": false, "net_moment_μB_per_formula_unit": 1.37, "formation_energy_with_spin_orbit_eV_per_atom": -0.91, "band_gap_with_spin_orbit_eV": 0.0, "states_at_fermi_level_with_spin_orbit_per_eV_per_atom": 0.65, "dimensions_of_bonding": 3, "is_polar": false, "nearest_neighbours_Å": {"Ti–Pt": 2.63, "Ti–Ir": 2.66}, "neighbours": {"Ti1": "6 Pt (1 at 2.63, 3 at 2.77 and 2 at 2.81 Å), 3 Ir (2 at 2.66 and 1 at 2.93 Å) and 3 Ti (1 at 2.85 and 2 at 2.92 Å) [cuboctahedron]", "Ti2": "4 Ir (2 at 2.67, 1 at 2.73 and 1 at 2.80 Å), 4 Pt (1 at 2.70, 2 at 2.72 and 1 at 2.77 Å) and 4 Ti (2 at 2.84 and 2 at 2.92 Å) [cuboctahedron]", "Ir": "7 Ti at 2.66 to 2.93 Å and 5 Pt (4 at 2.83 and 1 at 2.92 Å) [cuboctahedron]", "Pt1": "8 Ti (4 at 2.72 and 4 at 2.77 Å) and 4 Ir at 2.83 Å [cuboctahedron]", "Pt2": "6 Ti at 2.63 to 2.81 Å, 3 Pt (1 at 2.74 and 2 at 2.82 Å) and 3 Ir (2 at 2.83 and 1 at 2.92 Å) [cuboctahedron]"}, "shortest_distances_of_other_pairs_Å": {"Ir–Ir": 3.93}, "lowest_mixture_of_other_formulas": [{"formula": "TiIr", "space_group": "Cmmm", "share_of_atoms": 0.444, "formation_energy_eV_per_atom": -0.957, "structure_is_from": "OQMD"}, {"formula": "Ti3Pt5", "space_group": "Ibam", "share_of_atoms": 0.444, "formation_energy_eV_per_atom": -1.021, "structure_is_from": "the Materials Project"}, {"formula": "TiPt", "space_group": "P2_1/m", "share_of_atoms": 0.111, "formation_energy_eV_per_atom": -1.005, "structure_is_by_analogy": true}], "energy_above_that_mixture_meV_per_atom": 72}, "structure": {"cell": {"a": 8.537, "b": 3.934, "c": 8.35, "beta": 103.66}, "sites": [["Ti", "4i", 0.0207, 0, 0.3357], ["Ti", "4i", 0.3327, 0, 0.1108], ["Ir", "4i", 0.3303, 0, 0.7839], ["Pt", "2a", 0, 0, 0], ["Pt", "4i", 0.3367, 0, 0.4356]], "relaxed_in": "r²SCAN", "before_relaxation": {"source": "a calculated one from the Alexandria database", "space_group": "C2/m", "cell": {"a": 8.565, "b": 3.961, "c": 8.4, "beta": 103.39}, "sites": [["Ti", "4i", 0.0214, 0, 0.3364], ["Ti", "4i", 0.3335, 0, 0.1125], ["Ir", "4i", 0.3285, 0, 0.7859], ["Pt", "2a", 0, 0, 0], ["Pt", "4i", 0.3376, 0, 0.4351]]}}, "notes_on_the_results": {"notes": ["The magnetic order is undecided, since the lowest states are too close to rank with confidence."]}, "run_times": {"relaxation_and_ground_state": ["The learned potential PET-MAD, first guess at the structure, which DFT may not use (9 atoms): 14 s on 4 vCPUs (AMD EPYC).", "r²SCAN single point, 2 runs (9 atoms): 14 s (72 k-points, spin-polarised) and 25 s (320 k-points, light settings) on 4 vCPUs.", "r²SCAN single point, 14 runs (spin-polarised): from 10 s (9 atoms, 320 k-points, light settings) to 71 s (36 atoms, 96 k-points, light settings) on 16 vCPUs (AMD EPYC), summing to 7.4 min.", "r²SCAN relaxation, 3 runs (spin-polarised): from 31 s (9 atoms, 300 k-points, 8 steps) to 67 s (18 atoms, 160 k-points, 6 steps) on 16 vCPUs (AMD EPYC), summing to 2.6 min.", "r²SCAN single point, 4 runs (spin-polarised, light settings): from 44 s to 1.9 min (both of those: 18 atoms, 160 k-points) on 16 vCPUs (AMD EPYC), summing to 5.5 min.", "r²SCAN single point with band energies (9 atoms, 784 k-points, bands at 432 k-points, spin-polarised): 45 s on 16 vCPUs (AMD EPYC).", "r²SCAN single point with density of states (9 atoms, 144 k-points, 1,152-point k-mesh for the density of states, spin-polarised): 16 s on 16 vCPUs (AMD EPYC).", "r²SCAN+SOC single point with density of states (9 atoms, 144 k-points, 1,152-point k-mesh for the density of states): 75 s on 16 vCPUs (AMD EPYC).", "Together these used 4.8 vCPU-hours."]}}